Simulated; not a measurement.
{"formula": "CaFeV(P2O7)2", "space_group": "P1", "property": "magnetic ground state among collinear orders", "method": {"name": "r²SCAN+U (U = 2.5 eV on Fe and 1 eV on V)", "program": "dft", "known_error": "On oxides and halides with a U in our tests, it told rightly whether a magnet has a net moment or is an antiferromagnet in 158 of 184, missed measured ordered moments by 0.3 μB on average, and gave an order to 10 of 11 that really have none. Its competing phases and elements may have used any of our builds. Put on one zero, their energies agreed within 0.13 meV per atom in nine of ten, but about one magnetic run in fifty ended in another state."}, "notes": ["The moments are spins alone, and a site's is that within a sphere whose radius is about 0.4 of its atom's shortest bond.", "A label such as O3 counts that element's sites, in the structure's order.", "In our tests on oxides, the gap in r²SCAN with a U missed measured ones by 0.5 eV on average, and was about as often too wide as too narrow."], "caution": "Some of these results are doubtful; see the notes after them.", "structure": {"cell": {"a": 4.924, "b": 7.002, "c": 8.251, "alpha": 89.84, "beta": 89.7, "gamma": 73.68}, "sites": [["Ca", "1a", -0.0051, -0.0014, 0.0004], ["Fe", "1a", 0.5156, 0.1102, 0.6056], ["V", "1a", 0.094, 0.5499, 0.1203], ["P", "1a", 0.0704, 0.9443, 0.3836], ["P", "1a", 0.5534, 0.7282, 0.8765], ["P", "1a", 0.6793, 0.3434, 0.3068], ["P", "1a", 0.9249, 0.3447, 0.789], ["O", "1a", 0.0269, 0.336, 0.9653], ["O", "1a", 0.1428, 0.7835, 0.2549], ["O", "1a", 0.1566, 0.3104, 0.6658], ["O", "1a", 0.3041, 0.6691, 0.9472], ["O", "1a", 0.3299, 0.0016, 0.4351], ["O", "1a", 0.4461, 0.3614, 0.1821], ["O", "1a", 0.4381, 0.9235, 0.7871], ["O", "1a", 0.5876, 0.3324, 0.4792], ["O", "1a", 0.7213, 0.5634, 0.7537], ["O", "1a", 0.751, 0.1939, 0.7853], ["O", "1a", 0.7618, 0.7522, 0.0077], ["O", "1a", 0.8477, 0.4923, 0.2819], ["O", "1a", 0.8775, 0.9244, 0.5207], ["O", "1a", 0.892, 0.1269, 0.2634]], "relaxed_in": "r²SCAN+U (U = 2.5 eV on Fe and 1 eV on V)", "starting_structure": "a calculated one from the Alexandria database"}, "values": {"magnetic_order": "ferrimagnetic", "kind_of_order_is_decided_in_this_method": false, "net_moment_μB_per_formula_unit": 3.0, "magnetisation_T": 0.13, "site_moments_μB": {"Fe": 4.06, "V": -1.51, "O3": 0.07, "O5": 0.08, "O7": 0.05, "O8": 0.08, "O10": 0.05, "O13": 0.07}, "list_of_orders": [{"order": "spins opposed in none of the Fe–Fe pairs at 4.92 Å, none of the Fe–V pairs at 5.12 Å, all at 5.31 Å and all at 5.76 Å", "energy_meV_per_magnetic_atom": -2.4}, {"order": "spins opposed in all of the Fe–Fe pairs at 4.92 Å, all of the Fe–V pairs at 5.12 Å, all at 5.31 Å and all at 5.76 Å", "energy_meV_per_magnetic_atom": -2.3}, {"order": "spins opposed in all of the Fe–Fe pairs at 4.92 Å, all of the Fe–V pairs at 5.12 Å, all at 5.31 Å and none at 5.76 Å", "energy_meV_per_magnetic_atom": -1.9}, {"order": "the ground state's order (spins opposed in none of the Fe–Fe pairs at 4.92 Å, all of the Fe–V pairs at 5.12 Å, all at 5.31 Å and all at 5.76 Å)", "energy_meV_per_magnetic_atom": -1.8}, {"order": "parallel spins", "energy_meV_per_magnetic_atom": 0}]}, "ground_state": {"method": "r²SCAN+U", "program": "dft", "energy_above_hull_meV_per_atom": 34}, "notes_on_the_results": {"notes": ["By their coarse meshes of k-points, the list's energies can be several meV off.", "Another structure of this formula, one from the Materials Project in space group P1 too but with its atoms arranged differently, lies 15 meV per atom below the crystal.", "The magnetic order is undecided, since the lowest states are too close to rank with confidence. One of them has opposed spins and no net moment, and the values are for another. Spins are parallel out to 4.92 Å, and opposed in all of the Fe–V pairs at 5.12 Å and in all at 5.31 Å.", "No state is clearly lower than this one, of those found from 17 collinear starts. The list's distances and energies, per Fe or V atom, are from rougher runs with fewer k-points, on the structure relaxed from parallel spins. With the full k-points, and relaxed only where that promised a gain, this state lies 1.8 meV per Fe or V atom below parallel spins. Relaxing this order promised next to no gain, so its structure is the one to which the parallel start relaxed. The list leaves out further states, from −1.9 up.", "The electrons with a U may settle in several states, and this is the lowest that a search found in this cell."]}}